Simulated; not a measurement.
{"formula": "FrCeZnTe3", "space_group": "Cmcm", "property": "orbital make-up of the electronic states", "method": {"name": "r²SCAN+rVV10, with Löwdin's projections of the states", "program": "our DFT code", "known_error": "In our tests on 61 crystals, our DFT code and VASP agreed within 0.05 eV on a centre and 1 point on a share nine times in ten, but another choice of orbitals often changes a share by 10 to 60% of itself, and typically moves a centre by 0.1 eV, or by 0.3 for an early metal's d and 0.7 for a metal's p."}, "notes": ["Our DFT code projects the states on free atoms' orbitals, made orthogonal by Löwdin's method, and our own script averages over energy, so counts and shares are approximate.", "A shell's centre is the mean energy of the middle 80% of its filled states, over all its element's atoms, and its marks are the means around their 10% and 90% points. Its count includes its share of the bonds, so a formally empty shell has one too.", "In our tests against measurement (in arXiv:1505.05245 and arXiv:2007.11150), r²SCAN put the d states of Zn and Cd 1.6 to 3.2 eV too high.", "Energies are from the valence-band top, and states are counted down to −12 eV, or −17 for Ce 5d, Zn 3d, Te 5s and Te 5p. A shell may have gaps between its marks, so its centre is a mean and needn't be a level. Weight in a distant band can pull a mark far out, and the centre too.", "The shares of the highest filled and the lowest empty state are means over any states that are degenerate with them. Those within 0.3 eV can differ, since a flatter band nearby can outweigh that state.", "The rest of the states lies in shells that aren't named, such as most elements' outer s, or in no orbital, as between the atoms. Most metals' empty p shells aren't projected on, so their neighbours' counts and shares take in part of that weight.", "The d shell of Ce is wide enough to take in part of the neighbours' states, so its weight in the filled states can be too high.", "These states are calculated without spin–orbit coupling, which would split Ce 4f and Te 5p.", "The remaining notes are on the crystal's structure and ground state.", "Nearly all the compounds of Fr from which the hull is built are copies of like elements' compounds, so a missing competing phase is likelier than usual.", "r²SCAN leaves the 4f electron of trivalent Ce at the Fermi level, which can make an insulator a metal. A partly filled 4f shell has several states in r²SCAN, and a calculation can end in one that is up to 0.1 eV per atom above the lowest.", "r²SCAN+rVV10 can choose the wrong magnetic order, or give one to a crystal that really has none."], "caution": "The crystal's structure or ground state is in some doubt; see the notes after the results.", "values": {"filled_shells": {"Ce 5d": {"electrons_per_atom": 1.9, "centre_eV": null, "lower_mark_eV": null, "upper_mark_eV": -1.8}, "Ce 4f": {"electrons_per_atom": 1.3, "centre_eV": -0.18, "lower_mark_eV": -1.5, "upper_mark_eV": 0.0}, "Zn 3d": {"electrons_per_atom": 10.0, "centre_eV": -7.44, "lower_mark_eV": -7.5, "upper_mark_eV": -7.4}, "Te 5s": {"electrons_per_atom": 1.8, "centre_eV": -10.97, "lower_mark_eV": -11.5, "upper_mark_eV": -9.1}, "Te 5p": {"electrons_per_atom": 4.8, "centre_eV": -2.29, "lower_mark_eV": -4.0, "upper_mark_eV": -1.3}}, "shares_within_0.3_eV_of_the_valence_band_top_percent": {"Ce 4f": 99}, "shares_within_0.3_eV_of_the_conduction_band_bottom_percent": {"Ce 4f": 90, "Te 5p": 3, "Ce 5d": 3, "the rest": 3}, "shares_of_the_highest_filled_state_percent": {"Ce 4f": 100}, "shares_of_the_lowest_empty_state_percent": {"Ce 4f": 83, "Te 5p": 6, "the rest": 11}}, "structure": {"cell": {"a": 4.516, "b": 16.98, "c": 12.034}, "sites": [["Fr", "4c", 0, 0.2588, 0.25], ["Ce", "4a", 0, 0, 0], ["Zn", "4c", 0, 0.541, 0.25], ["Te", "4c", 0, 0.9447, 0.25], ["Te", "8f", 0, 0.3758, 0.5644]], "relaxed_in": "r²SCAN+rVV10", "starting_structure": "a guess, made by putting other elements into another crystal's structure, with its cell estimated from like compounds, by learned potentials and a fit to DFT's volumes"}, "ground_state": {"method": "r²SCAN+rVV10", "program": "our DFT code", "energy_above_hull_meV_per_atom": 0, "magnetic_order": "antiferromagnetic", "kind_of_order_is_decided_in_this_method": false}, "notes_on_the_results": {"notes": ["Part of Ce 5d lies far down, among the s bands, which pull its lower mark down to −10.0 eV, and can pull its centre too, which comes out at −3.25 eV, so neither is given as a value.", "The remaining notes are on the crystal's structure and ground state.", "The magnetic order is undecided, since the states that were compared may fill their orbitals differently.", "Beside the open 4f shell of trivalent Ce, the gap in r²SCAN+rVV10 usually opens at the 4f levels, and one of this size was typically a third of HSE06's in our tests."]}, "run_times": {"this_property": ["Our DFT code, r²SCAN+rVV10 single point with density of states (24 atoms, 3×3×3 k-mesh, 245-point k-mesh for the density of states, spin-polarised): 13 min on 16 vCPUs (Intel Xeon)."]}}